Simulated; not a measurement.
{"formula": "Ca3Al2As4", "space_group": "C2/c", "property": "surface energy and band edges", "of": {"face": "(0 0 1)", "terminations": ["Ca, with Al at 1.07 Å beneath it as cut", "Al, with As at 0.18 Å beneath it as cut"]}, "method": {"name": "r²SCAN on a slab", "program": "dft"}, "notes": ["The cut breaks 10.7 Ca–As (2.90 to 3.35 Å) and 3.0 Al–As (2.44 Å) bonds per nm², for the two new faces together.", "The slab's two sides differ, so its energy and stress are their means, and any pair of numbers is in the order of the terminations.", "The slab is bare and stoichiometric. A learned potential (PET-OMat) chose its cut.", "The remaining notes are on the crystal's structure and ground state.", "The gap in r²SCAN is typically 20 to 30% too narrow, by our tests."], "caution": "Some of these results are doubtful; see the notes after them.", "structure": {"cell": {"a": 12.982, "b": 10.108, "c": 6.636, "beta": 90.79}, "sites": [["Ca", "4e", 0, 0.0988, 0.25], ["Ca", "8f", 0.1214, 0.372, 0.9758], ["Al", "8f", 0.2038, 0.1241, 0.5891], ["As", "8f", 0.1115, 0.3294, 0.4763], ["As", "8f", 0.1544, 0.088, 0.9381]], "relaxed_in": "r²SCAN", "starting_structure": "a calculated one from the Materials Project", "slab": {"atoms": 54, "thickness_A": 19.9, "surface_cell": {"a": 8.23, "b": 8.23, "gamma": 104.2}}}, "values": {"mean_surface_energy_J_per_m2": null, "ionisation_energy_eV": null, "electron_affinity_eV": null}, "ground_state": {"method": "r²SCAN", "program": "dft", "energy_above_hull_meV_per_atom": 0, "magnetic_order": "none"}, "notes_on_the_results": {"notes": ["As cut, the slab has an electric field inside, from a polar cut or from charge that passes between its sides, and it wasn't relaxed. Another termination of this face needn't have one. Such a field tilts a slab's levels, and makes its energy depend on its thickness. So its figures are unreliable, and none is given as a value."], "on_the_method": {"known_error": "None applies, since it gives no value."}}, "run_times": {"this_property": ["The learned potential PET-OMat, first guess at the structure, which DFT may not use (18 atoms): 14 s on 4 vCPUs (AMD EPYC).", "The learned potential PET-OMat, screening and relaxations of candidate slabs, 3 runs (at most 128 atoms): from 94 s (1 face) to 6.0 min (13 faces) on 16 vCPUs (AMD EPYC), summing to 9.4 min.", "r²SCAN relaxation in a fixed cell (72 atoms, 4 k-points, cell with vacuum, 5 steps): 5 s on one H100 GPU.", "r²SCAN relaxation in a fixed cell, 6 runs (cell with vacuum): from 10 s (36 atoms, 6 k-points, 4 steps) to 4.9 min (108 atoms, 2 k-points, 6 steps) on 16 vCPUs, summing to 7.4 min.", "r²SCAN relaxation in a fixed cell (72 atoms, 2 k-points, cell with vacuum, 5 steps): 2.5 min on 4 vCPUs (Intel Xeon 6975P-C).", "r²SCAN single point, 8 runs: from 11 s (18 atoms, 36 k-points) to 6.3 min (72 atoms, 6 k-points, cell with vacuum) on 4 vCPUs, summing to 10 min.", "r²SCAN single point, 14 runs: from 12 s (36 atoms, 12 k-points, cell with vacuum) to 6.1 min (108 atoms, 28 k-points, cell with vacuum) on 16 vCPUs, summing to 17 min.", "r²SCAN single point with band energies, 4 runs (cell with vacuum): from 43 s (54 atoms, 12 k-points, bands at 20 k-points) to 7.6 min (108 atoms, 6 k-points, bands at 17 k-points) on 16 vCPUs, summing to 13 min.", "r²SCAN single point with band energies, 2 runs (18 atoms, bands at 1 k-point): 14 s (16 k-points) and 21 s (36 k-points) on 4 vCPUs (Intel Xeon).", "HSE06 single point with band energies (18 atoms, 36 k-points, bands at 1 k-point): 28 s on 32 vCPUs (AMD EPYC).", "HSE06 single point, 4 runs (cell with vacuum): from 41 s (36 atoms, 4 k-points) to 2.5 min (72 atoms, 2 k-points) on 16 vCPUs, summing to 5.1 min.", "Together these used 15 vCPU-hours and 5 s of an H100.", "These runs were for 5 cuts of its faces together."]}}